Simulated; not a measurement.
{"formula": "Ba2CuZnO2Se2", "space_group": "P3m1", "property": "a calculation that gave no result", "of": {"calculation": "a search for hops in a learned potential", "settings": {"ion": "Cu", "by": "interstitial"}}, "method": {"name": "a search for hops in a learned potential, for the crystal as relaxed in r²SCAN", "program": "UPET 0.3.1, and the DFT code"}, "notes": ["The remaining notes are on the crystal's structure and ground state.", "r²SCAN binds monovalent Cu in oxides too weakly against divalent Cu and the metal, by about 0.1 eV for each Cu atom in our test against measurement. So it makes Cu₂O unstable against CuO and Cu, though the real one is stable.", "r²SCAN can give a metal moments that are too large, or that the real one lacks, and can choose the wrong order."], "caution": "The crystal's structure or ground state is in some doubt; see the notes after the results.", "structure": {"cell": {"a": 4.144, "c": 12.149}, "sites": [["Ba", "1a", 0, 0, 0], ["Ba", "1b", "1/3", "2/3", 0.4928], ["Cu", "1c", "2/3", "1/3", 0.2219], ["Zn", "1c", "2/3", "1/3", 0.7163], ["O", "1c", "2/3", "1/3", 0.0667], ["O", "1c", "2/3", "1/3", 0.5608], ["Se", "1a", 0, 0, 0.2803], ["Se", "1b", "1/3", "2/3", 0.788]], "relaxed_in": "r²SCAN", "starting_structure": "a calculated one from the Open Quantum Materials Database"}, "ground_state": {"method": "r²SCAN", "program": "dft", "energy_above_hull_meV_per_atom": 95, "magnetic_order": "ferromagnetic", "kind_of_order_is_decided_in_this_method": false}, "notes_on_the_results": {"notes": ["No barrier is given for interstitial Cu, since the search in the learned potential failed to reach the saddle of a hop that may decide the barrier. So DFT had no sound path to calculate. The search ran in the learned potential PET-OMat, in a supercell of 72 atoms that repeats every 12.4 Å, with the crystal's lattice held. The interstitial and its saddles were then relaxed again in a cell of 288 atoms (18.8 Å), whose energies are given. The interstitial can rest in several forms. Form A is at (0.33, 0.67, 0.24), with 3 Se at 2.43 Å, 1 Ba at 3.22 Å, 3 O at 3.22 Å and 3 Cu at 2.52 Å. Form B, which is 0.37 eV higher, is a pair of Cu atoms 2.41 Å apart that share one Cu site. Form C, which is 0.76 eV higher, is at (0.00, 0.00, 0.75), with 3 Se at 2.44 Å and 3 Zn at 2.61 Å. Form D, which is 0.81 eV higher, is at (0.67, 0.33, 0.38), with 1 O at 2.00 Å, 3 Se at 2.57 Å and 1 Cu at 2.26 Å. Form F, which is 1.08 eV higher, is at (0.00, 0.00, 0.61), with 3 O at 2.15 Å, 3 Zn at 2.74 Å and 3 Ba at 3.03 Å. Form E is 1.00 eV higher and G is 0.76 eV higher. Energies are counted from the interstitial's lowest form. The interstitial's lowest hops are one from form A to form D, of 5.05 Å, with its saddle at 0.81 eV; one from form A to form D, of 2.90 Å, at 0.87 eV; one from form A to form D, in which 2 atoms move together, by 2.40 and 1.86 Å, at 0.91 eV; one from form A to form D, in which 2 atoms move together, by 4.54 and 2.40 Å, at 0.91 eV; one from form A to form D, in which 2 atoms move together, by 4.79 and 1.86 Å, at 0.91 eV. Of 40 candidate hops, 21 were followed to a saddle. The search dropped 10 of the 40 beforehand, for lying over about 5 eV halfway or for sliding to another resting place. As the potential relaxes them, without DFT, the hops that it followed to a saddle cross the crystal in the ab plane at 0.81 eV, which is at best an upper limit. That figure doesn't count as a value. Halfway along, and roughly relaxed by the potential in the smaller cell, one hop whose saddle wasn't reached lies at 0.21 eV (though its saddle is probably over 0.38). The search broke down there, so that is no result. Every barrier, place, length and energy here, but the perfect crystal's, comes from structures that the learned potential relaxed and DFT didn't. Fixed settings of the search for hops, unless a run says otherwise: BFGS relaxes the defect's forms to 0.015 eV/Å or for 150 steps, whichever comes first. Each hop is first relaxed halfway along, in up to 5 of the roomiest ways past the atoms in between. Only hops that may bear on a barrier, and a few more, get a band, by one of those ways. Another way gets one only if its middle lies below that band's top, so a lower way can be missed. A band starts with 5 to 9 images between its ends, and has springs of 1 eV/Å² and the improved tangent. FIRE moves it to 0.3 eV/Å or for 25 steps, and then, with its top image climbing and looser limits for the others, to 0.04 eV/Å or for 80 steps. A band that passes a resting place is split there. A top image that hasn't settled is then moved on its own, by BFGS. A hop is given up if its ends relax to other places, if over 0.12 eV/Å is left on its top image, or if an atom jumps over 2.2 Å between images. In a larger cell BFGS relaxes each form and saddle to 0.01 eV/Å or for 110 steps, with a saddle kept from moving along its unstable mode, or along its band if none is found. It counts as lost there if its fastest atom's distance to one of its 4 nearest neighbours changes by over 0.3 Å. Any band still running 120 minutes into the search is stopped, and so is any relaxation at 180 minutes. Fixed settings of the denser bands in PET-OMat: up to 12 hops that still have no saddle, and may decide the easiest path or the barrier that was asked for, get such bands from two starts, and keep the lower. Those have 7 to 35 images between their ends, whatever number the run has set, and springs of 5 eV/Å². FIRE moves them whole for up to 250 steps, and only then do their top images climb, by BFGS. They are given up 220 minutes into the search, and in this potential the search's other two limits on time are 180 minutes longer than usual. Within one search, any second potential only recalculates the energies, with no atom moved, and its figures aren't given here.", "The remaining notes are on the crystal's structure and ground state.", "The magnetic order is undecided, since the lowest states are too close to rank with confidence."]}, "run_times": {"this_calculation": ["The learned potential PET-OMat, relaxations and nudged elastic bands for an interstitial's hops, then single points of the smaller cell in MACE-MPA-0 (73 atoms, at least 21 paths, minima and saddles relaxed again with 289 atoms): 34 min on 16 vCPUs (Intel Xeon)."]}}